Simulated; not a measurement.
{"formula": "AuBi2Sb2", "space_group": "C2/m", "property": "Mössbauer parameters", "of": {"nucleus": "197Au"}, "method": {"name": "r²SCAN+rVV10", "program": "dft", "known_error": "Those of linear gold(I) were 11 to 38% too small, and those of square-planar gold(III) up to 1.9 mm/s off, most of all where the measured one is near zero."}, "notes": ["Spin–orbit coupling is left out, which can move the gradients at and beside Au, Bi and Sb. In our tests it moved some heavy elements' by next to nothing, and Bi's in Bi₂Se₃ by over half.", "Where the asymmetry is near 1, the signs and Vzz's axis say little.", "The line was fitted to shifts from −1.47 to +2.45 mm/s, so one outside that range may be further off."], "structure": {"cell": {"a": 12.975, "b": 4.28, "c": 5.213, "beta": 105.15}, "sites": [["Au", "2a", 0, 0, 0], ["Bi", "4i", 0.1903, 0, 0.7932], ["Sb", "4i", 0.4159, 0, 0.6641]], "relaxed_in": "r²SCAN+rVV10", "starting_structure": "a calculated one from the Alexandria database"}, "values": {"sites": {"Au": {"isomer_shift_mm_per_s": null, "quadrupole_splitting_mm_per_s": 1.12, "Vzz_1e21_V_per_m2": 9.17, "asymmetry": 1.0}}}, "ground_state": {"method": "r²SCAN+rVV10", "program": "dft", "energy_above_hull_meV_per_atom": 62, "magnetic_order": "none"}, "notes_on_the_results": {"notes": ["The parameters are for atoms at rest. Velocities are for the γ ray of 77.3 keV. The splitting has the sign of eQVzz, for the ground level's tabulated quadrupole moment Q of +547 mb (Stone, IAEA, INDC(NDS)-0833, 2021).", "At Au the isomer shift comes out as +2.87 mm/s.", "At Au the asymmetry is so near 1 that the quadrupole splitting and Vzz have no sign.", "By Löwdin's projections in the DFT code, Au's d orbitals hold 9.60 electrons, and dxy + dx²−y² − (dxz + dyz)/2 − dz² is −0.04, with z along the axis of Vzz. These counts move charge from anions to cations, so they compare only between sites with like neighbours, and to about 0.03 electron. A positive imbalance makes Vzz more positive, but uneven p orbitals, which aren't counted, often outweigh it.", "The isomer shift is against a source in Pt, from the density at the nucleus by a straight line that is fitted to the measured shifts of 12 sites. It misses those by nearly a fifth of their range, so the shift isn't given as a value.", "The remaining notes are on the crystal's structure and ground state.", "The crystal's relaxation began in space group P-1 with 5 atoms in the primitive cell, and ended within 0.03 Å of the higher symmetry of space group C2/m."]}, "run_times": {"this_property": ["r²SCAN+rVV10 single point with electric field gradients (5 atoms, 2,816 k-points): 85 s on 16 vCPUs (Intel Xeon).", "r²SCAN+rVV10 single point with electric field gradients on a coarser k-mesh as a check (5 atoms, 1,404 k-points): 72 s on 4 vCPUs (Intel Xeon).", "r²SCAN+rVV10 single point (5 atoms, 672 k-points): 13 s on 16 vCPUs (AMD EPYC).", "Together these used 31 vCPU-minutes."]}}